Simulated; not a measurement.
{"formula": "CaMgAgZn", "space_group": "F-43m", "property": "optical response and colour of a metal", "method": {"name": "r²SCAN", "program": "dft", "known_error": "In our tests on 21 metals, its reflectance near 633 nm missed the measured one by 4 percentage points in the median, but by 19 to 28 in copper, TiN and AuAl₂, and in an earlier test by 38 in VN."}, "notes": ["The spectrum is that of independent particles, without local fields or spin–orbit coupling. The free electrons' damping isn't calculated, but taken as 0.1 eV. The transitions between bands are smeared by 0.1 eV, and their lifetimes, which would smooth peaks and dips, are left out.", "A reflectance is a flat surface's at normal incidence, and the colour is that of its mirror reflection in daylight. They and ε are means over polarisations. The film is free-standing and has that mean ε, and the sunlight is AM1.5G. The sphere is far smaller than the wavelength, and a value for a range is a mean over photon energy.", "r²SCAN puts the filled d bands of Ag too high, so any transitions from them begin too low, in a true metal by some tenths of an eV.", "The lowest plasmon is taken as the first energy at which ε₁ rises through zero with an ε₂ under 2, or under 5 if that zero is sharp. The strongest peak of energy loss can lie far higher. Over 8 eV ε₁ often grazes zero, so the plasmon can be many eV wide, and another zero could have counted. Its energy hasn't been tested against measurement."], "values": {"unscreened_plasma_energy_of_free_electrons_eV": 6.41, "lowest_plasmon_eV": 10.55, "interband_onset_eV": null, "reflectance_percent": {"450 nm": 65, "550 nm": 84, "633 nm": 86, "650 nm": 86}, "permittivity_at_633_nm": {"ε1": -16, "ε2": 5.3}, "interband_ε2": {"0.5 eV": 93, "0.75 eV": 75, "1 eV": 30, "1.25 eV": 14, "1.5 eV": 8.5, "2 eV": 4.5, "3 eV": 3.8, "5 eV": 3.6}, "plasmonic_quality_−ε1/ε2_at_633_nm": 3.0, "colour_CIELAB": {"L*": 93, "a*": -4, "b*": 15, "C*": 15}, "sunlight_absorbed_by_an_opaque_piece_percent": 18, "daylight_through_a_10_nm_film_percent": 51, "absorption_of_a_small_sphere_in_water_um2_per_um3": {"400 to 700 nm": 40, "700 to 1350 nm": 1.7}, "mean_interband_ε2_from_800_to_2500_nm": 42}, "structure": {"cell": {"a": 6.975}, "sites": [["Ca", "4a", 0, 0, 0], ["Mg", "4b", 0.5, 0.5, 0.5], ["Ag", "4c", 0.25, 0.25, 0.25], ["Zn", "4d", 0.75, 0.75, 0.75]], "relaxed_in": "r²SCAN", "starting_structure": "a calculated one from the Alexandria database"}, "ground_state": {"method": "r²SCAN", "program": "dft", "energy_above_hull_meV_per_atom": 78, "magnetic_order": "none"}, "notes_on_the_results": {"notes": ["With the transitions between bands, the lowest plasmon lies at 10.55 eV, where the mean ε₁ rises through zero and ε₂, with the free electrons' part, is 0.62.", "Up to 8 eV, the mean ε₂ of the transitions between bands has local peaks of 98 at 0.6 eV and 6.1 at 3.7 eV. It is already over 1 at 0.3 eV, the lowest energy that is looked at, so no onset is given. A clear window, in which it stays under 1 just above the plasmon, is looked for only where the plasmon lies under 5 eV.", "Between 0.5 and 5 eV, a small sphere of it in water absorbs with its most prominent peak at 2.83 eV, where its cross-section for each volume is 98 μm² per μm³ and ε is −3.7 + 3.1i. The sphere's plasmon needs ε₁ near −3.5 and a small ε₂."]}, "run_times": {"this_property": ["r²SCAN single point with independent-particle optics (4 atoms, 9×9×9 k-mesh, 57 bands, k·p interpolation between the k-points): 22 s on 4 vCPUs (AMD EPYC)."]}}